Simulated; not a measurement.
{"formula": "LaC2IO6", "space_group": "C2/c", "property": "band gap", "method": {"name": "HSE06, without phonons or spin–orbit coupling, but for the values that name the coupling", "program": "dft", "known_error": "In our tests on crystals other than halides to which it gave 4 to 6 eV, HSE06 missed 14 measured band gaps by 0.4 eV on average, nearly always too narrow, and 28 edges of absorption by as much, either way."}, "notes": ["HSE06's band edges were sought on its k-mesh, at points where the ground state's bands lie at or near their edges, and where its own levels pointed to a narrower gap. So a place that symmetry doesn't fix is usually taken from those bands, and is only rough.", "The change that spin–orbit coupling makes to the gap is from HSE06 made self-consistent with it.", "Coordinates of k are in the reciprocal axes of the conventional cell."], "values": {"band_gap_eV": 4.35, "gap_type": "direct", "valence_top_at": "near k = (0.19, 0, −0.26)", "conduction_bottom_at": "near k = (0.19, 0, −0.26)", "least_direct_gap_eV": 4.35, "band_gap_with_spin_orbit_eV": 4.16, "gap_type_with_spin_orbit": "indirect", "least_direct_gap_with_spin_orbit_eV": 4.2}, "structure": {"cell": {"a": 9.714, "b": 9.405, "c": 7.98, "beta": 123.68}, "sites": [["La", "4e", 0, 0.074, 0.25], ["C", "8f", 0.2429, 0.3588, 0.2203], ["I", "4e", 0, 0.6038, 0.25], ["O", "8f", 0.1331, 0.0873, 0.6171], ["O", "8f", 0.1503, 0.2653, 0.2163], ["O", "8f", 0.2272, 0.4124, 0.0578]], "relaxed_in": "r²SCAN", "starting_structure": "a calculated one from the Alexandria database"}, "ground_state": {"method": "r²SCAN", "program": "dft", "energy_above_hull_meV_per_atom": 51, "band_gap_eV": 3.38, "band_gap_with_spin_orbit_eV": 3.21, "magnetic_order": "none"}, "notes_on_the_results": {"notes": ["The valence bands are as high at the zone-boundary point k = (0.5, 0.5, 0), to within 0.01 eV."]}, "run_times": {"this_property": ["HSE06 single point with band energies, 2 runs (20 atoms): 15 s (16 k-points, bands at 4 k-points) and 19 s (12 k-points, bands at 3 k-points) on 16 vCPUs (Intel Xeon).", "HSE06+SOC single point with band energies (20 atoms, 12 k-points, bands at 3 k-points): 2.7 min on 16 vCPUs (Intel Xeon).", "Together these used 52 vCPU-minutes."]}}